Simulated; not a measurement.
{"material": "amorphous Hf₈₇Ti₁₃ oxide", "family": "amorphous high-κ oxides", "design": {"base": "Hf", "second": "Ti", "second_percent": 13, "third": null, "third_percent": 0, "fourth": null, "fourth_percent": 0, "nitrogen": 0}, "nominal_atomic_percent": {"Hf": 29.0, "O": 66.67, "Ti": 4.33}, "method": "One cell of this glass, which learned potentials quenched from the melt and DFT then relaxed. One cell's values scatter about the glass's. Springs kept the hot anions from pairing. So fast a quench leaves more disorder than a real glass has, and the composition may really crystallise or unmix. VASP then calculated the cells in r²SCAN+rVV10 at one k-point, without spin. A cell counts as relaxed if no force is over 0.15 eV/Å. A learned potential proposes how the ions follow a strain or a field, and directions in which it slides are pinned. That can leave one cell's modulus a fifth too high. The moduli are Voigt's averages, an upper bound. Neighbours are counted within 1.32 times the cation's usual distance to its three nearest anions, and their means are over the cations. The mean bond length averages each kind of bond's median. The formation energy is from the elements' crystals and molecules, whose runs had their own cutoff and k-meshes, with no correction. The electrons' responses are plain r²SCAN's. The spectrum is of independent electrons on a finer mesh, with the empty bands raised by HSE06's shift. Tauc's line is fitted where α is 30,000 to 200,000 per cm, and no gap is given where it ends well below the cells' lowest transitions. The index is at 633 nm, from ε∞ in a finite field, with that spectrum's dispersion.", "check_against_measurements": {"summary": "Against measurements on dense films and bulk glasses of oxides and oxynitrides, this method's mean error, and its root-mean-square error in a change, were: density 1% low and 5% (45 cases); Young's modulus 18% low and 21% (29 cases); index 1% high and 3% (34 cases); dielectric constant κ 3% low and 37% (76 cases); Tauc gap 13% low and 23% (31 cases, and 1 with no value). Over amorphous materials of all sorts, they were 1% high and 2% for 50 bond lengths, and 1% high and 13% for 53 coordination numbers. No formation energy or thermal conductivity was compared.", "properties": {"density": {"bar": "met", "least_change_taken_as_resolved": "12%"}, "Young's modulus": {"bar": "missed, with an error in a change of 21% (23% among films), against a bar of 11% and 64% for predicting no change", "least_change_taken_as_resolved": "26%"}, "refractive index": {"bar": "missed, with an error in a change of 4.1% among films, against a bar of 3.5% and 19% for predicting no change", "least_change_taken_as_resolved": "7%"}, "dielectric constant κ": {"bar": "missed, with an error in a change of 37% (45% among films), against a bar of 15% and 90% for predicting no change", "least_change_taken_as_resolved": "57%"}, "Tauc gap": {"bar": "missed, with an error in a change of 23%, against a bar of 9% and 39% for predicting no change", "least_change_taken_as_resolved": "26%"}, "mean bond length": {"bar": "missed, with an error in a change of 2.7% among films, against a bar of 2% and 22% for predicting no change", "least_change_taken_as_resolved": "4%"}, "mean coordination number": {"bar": "missed, with an error in a change of 13% (15% among films), against a bar of 10% and 69% for predicting no change", "least_change_taken_as_resolved": "17%"}}}, "atoms_in_the_cell": {"Hf": 29, "O": 66, "Ti": 4}, "density_g_per_cm3": 8.324, "youngs_modulus_gpa": 133.68, "mean_coordination": 6.273, "mean_bond_length_angstrom": 2.084, "formation_energy_ev_per_atom": -3.667, "bulk_modulus_gpa": 127.623, "shear_modulus_gpa": 50.429, "failures": [], "structure_from_the_learned_potential": {"cubic_cell_side_angstrom": 10.904, "positions_angstrom": {"Hf": [[5.473, 3.345, 1.884], [5.061, 9.388, 0.484], [0.112, 2.484, 2.671], [2.911, 0.583, 1.721], [1.323, 1.72, 8.058], [8.632, 4.503, 1.346], [0.572, 7.625, 4.98], [10.637, 9.672, 7.472], [6.859, 9.895, 8.571], [6.902, 7.037, 1.8], [4.235, 1.825, 9.748], [8.27, 1.88, 4.115], [1.669, 8.47, 1.368], [9.634, 4.1, 8.323], [8.364, 7.284, 7.464], [1.025, 6.947, 9.418], [7.633, 2.23, 9.934], [2.949, 9.639, 8.899], [8.665, 5.256, 4.737], [0.848, 4.641, 5.731], [3.282, 2.798, 4.515], [4.002, 6.247, 10.274], [5.95, 8.084, 5.243], [6.57, 2.441, 6.721], [10.825, 0.625, 10.886], [3.799, 5.736, 6.885], [4.217, 0.19, 6.358], [1.231, 3.845, 10.705], [7.933, 10.852, 1.087]], "O": [[5.068, 7.316, 0.756], [5.82, 0.463, 7.57], [0.943, 10.817, 9.164], [8.294, 2.61, 7.979], [6.535, 0.3, 10.286], [6.847, 8.643, 6.962], [1.748, 6.444, 6.046], [5.464, 4.392, 7.061], [6.315, 2.245, 3.362], [8.346, 6.038, 2.942], [3.597, 0.018, 10.63], [2.636, 2.942, 9.373], [7.753, 0.112, 3.13], [7.132, 8.928, 0.887], [8.544, 6.509, 0.522], [3.466, 9.454, 1.839], [10.706, 4.045, 1.254], [5.266, 10.084, 4.878], [2.702, 8.095, 10.4], [3.24, 0.774, 8.219], [5.13, 4.603, 10.349], [7.861, 5.448, 8.303], [2.349, 1.228, 5.852], [5.895, 2.712, 8.887], [4.791, 2.129, 5.754], [9.781, 5.266, 6.651], [4.452, 6.93, 5.522], [4.142, 2.22, 0.819], [0.205, 7.582, 0.244], [5.688, 10.887, 1.761], [7.335, 2.573, 1.014], [2.338, 5.47, 0.207], [1.289, 3.48, 4.121], [1.39, 2.005, 0.955], [6.363, 8.022, 3.361], [1.494, 0.94, 3.299], [7.663, 8.091, 9.329], [9.883, 8.12, 6.27], [7.356, 1.016, 5.584], [2.871, 4.13, 6.065], [1.185, 10.33, 1.09], [9.994, 7.526, 8.85], [10.233, 1.529, 4.452], [8.935, 0.852, 10.279], [2.721, 6.092, 8.571], [9.786, 1.163, 1.73], [4.107, 3.947, 3.177], [1.207, 7.944, 3.169], [9.15, 3.569, 3.177], [0.782, 9.663, 5.398], [3.991, 1.099, 3.398], [6.543, 4.993, 1.643], [0.044, 0.667, 6.851], [5.176, 6.398, 8.512], [0.204, 5.059, 9.415], [10.639, 5.839, 4.426], [0.402, 3.324, 7.186], [1.333, 8.536, 8.162], [9.516, 9.658, 0.402], [8.651, 3.96, 10.236], [0.068, 2.383, 9.573], [3.615, 9.372, 7.067], [8.84, 10.052, 8.114], [4.991, 9.165, 9.378], [7.728, 3.558, 5.374], [7.506, 6.631, 5.616]], "Ti": [[6.127, 4.871, 8.702], [9.127, 8.0, 10.53], [5.83, 0.403, 3.513], [0.806, 0.526, 5.037]]}}, "structure_relaxed_by_dft": {"cubic_cell_side_angstrom": 10.862, "positions_angstrom": {"Hf": [[5.446, 3.351, 1.828], [5.026, 9.352, 0.545], [0.131, 2.529, 2.645], [2.92, 0.592, 1.735], [1.342, 1.698, 8.049], [8.638, 4.528, 1.321], [0.597, 7.611, 4.976], [10.588, 9.616, 7.471], [6.797, 9.824, 8.553], [6.905, 7.033, 1.781], [4.287, 1.69, 9.694], [8.239, 1.917, 4.044], [1.662, 8.45, 1.38], [9.596, 4.044, 8.283], [8.334, 7.258, 7.43], [1.018, 6.891, 9.397], [7.583, 2.219, 9.863], [2.941, 9.55, 8.868], [8.648, 5.249, 4.705], [0.851, 4.646, 5.74], [3.178, 2.724, 4.448], [4.01, 6.251, 10.225], [5.931, 8.045, 5.206], [6.499, 2.445, 6.655], [10.756, 0.609, 0.007], [3.776, 5.705, 6.825], [4.178, 0.173, 6.332], [1.258, 3.802, 10.638], [7.846, 0.002, 1.091]], "O": [[5.049, 7.284, 0.799], [5.792, 0.476, 7.542], [0.94, 10.756, 9.151], [8.25, 2.558, 7.913], [6.389, 0.379, 10.212], [6.814, 8.627, 6.929], [1.78, 6.439, 6.044], [5.453, 4.368, 6.995], [6.287, 2.286, 3.314], [8.367, 6.065, 2.915], [3.556, 10.81, 10.611], [2.649, 2.853, 9.347], [7.766, 0.131, 3.107], [7.112, 8.913, 0.83], [8.528, 6.495, 0.497], [3.444, 9.422, 1.885], [10.697, 4.071, 1.239], [5.229, 10.014, 4.886], [2.696, 8.048, 10.385], [3.238, 0.7, 8.195], [5.171, 4.625, 10.357], [7.83, 5.416, 8.264], [2.304, 1.241, 5.913], [5.846, 2.735, 8.829], [4.726, 2.106, 5.704], [9.742, 5.24, 6.63], [4.459, 6.844, 5.425], [4.147, 2.161, 0.782], [0.197, 7.592, 0.242], [5.703, 10.829, 1.802], [7.29, 2.509, 0.992], [2.333, 5.452, 0.165], [1.221, 3.54, 4.114], [1.389, 2.003, 0.96], [6.408, 8.05, 3.336], [1.609, 1.138, 3.367], [7.613, 8.025, 9.287], [9.849, 8.101, 6.246], [7.15, 0.993, 5.399], [2.86, 4.092, 6.02], [1.155, 10.324, 1.19], [9.954, 7.503, 8.813], [10.185, 1.513, 4.41], [8.858, 0.819, 10.227], [2.718, 6.064, 8.531], [9.73, 1.232, 1.716], [4.01, 3.86, 3.092], [1.24, 7.886, 3.167], [9.125, 3.603, 3.158], [0.793, 9.646, 5.366], [4.017, 1.034, 3.42], [6.566, 4.979, 1.678], [0.009, 0.659, 6.844], [5.159, 6.376, 8.453], [0.206, 5.018, 9.362], [10.605, 5.858, 4.439], [0.408, 3.29, 7.167], [1.328, 8.478, 8.13], [9.484, 9.655, 0.437], [8.618, 3.936, 10.187], [0.05, 2.365, 9.547], [3.635, 9.277, 7.039], [8.794, 9.974, 8.127], [4.98, 9.079, 9.376], [7.734, 3.525, 5.361], [7.481, 6.61, 5.591]], "Ti": [[6.106, 4.853, 8.659], [9.091, 8.012, 10.485], [5.856, 0.425, 3.605], [0.769, 0.553, 5.069]]}}, "run_times": ["melt and quench on the learned potential PET-MAD-S 1.6 (with VASP's single points, to correct its pressure), 6 runs (99 to 102 atoms): 4,747 to 11,078 s each on 4 vCPUs (AMD EPYC).", "r²SCAN+rVV10 relaxation in VASP, 6 runs (99 to 102 atoms): 330 to 897 s each on 16 vCPUs (AMD EPYC, Intel Xeon).", "r²SCAN response to a field in VASP, 4 runs (99 to 102 atoms): 1,627 to 2,556 s each on 16 vCPUs (AMD EPYC).", "r²SCAN+rVV10 force constants in VASP, 4 runs (99 to 102 atoms): 710 to 2,202 s each on 16 vCPUs (AMD EPYC, Intel Xeon).", "r²SCAN+rVV10 elastic constants in VASP, 6 runs (99 to 102 atoms): 1,058 to 2,728 s each on 16 vCPUs (AMD EPYC, Intel Xeon).", "HSE06 levels in VASP, 4 runs (99 to 102 atoms): 176 to 468 s each on 16 vCPUs (AMD EPYC, Intel Xeon).", "r²SCAN optical spectrum in VASP, 4 runs (99 to 102 atoms): 603 to 1,171 s each on 16 vCPUs (AMD EPYC, Intel Xeon)."]}